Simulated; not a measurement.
{"formula": "SrB2S4", "space_group": "I4/m", "property": "orbital make-up of the electronic states", "method": {"name": "r²SCAN, with Löwdin's projections of the states", "program": "our DFT code", "known_error": "In our tests on 61 crystals, our DFT code and VASP agreed within 0.05 eV on a centre and 1 point on a share nine times in ten, but another choice of orbitals often changes a share by 10 to 60% of itself, and typically moves a centre by 0.1 eV, or by 0.3 for an early metal's d and 0.7 for a metal's p."}, "notes": ["Our DFT code projects the states on free atoms' orbitals, made orthogonal by Löwdin's method, and our own script averages over energy, so counts and shares are approximate.", "A shell's centre is the mean energy of the middle 80% of its filled states, over all its element's atoms, and its marks are the means around their 10% and 90% points. Its count includes its share of the bonds, so a formally empty shell has one too.", "Energies are from the valence-band top, and states are counted down to −17 eV. A shell may have gaps between its marks, so its centre is a mean and needn't be a level. Weight in a distant band can pull a mark far out, and the centre too.", "The shares of the highest filled and the lowest empty state are means over any states that are degenerate with them. Those within 0.3 eV can differ, since a flatter band nearby can outweigh that state.", "The empty d shell of Sr is projected on for the shares, and not for the counts.", "The d shell of Sr is wide enough to take in part of the neighbours' states, so its weight in the filled states can be too high.", "The remaining notes are on the crystal's structure and ground state.", "The gap in r²SCAN is typically 20 to 30% too narrow, by our tests."], "caution": "Some of these results are doubtful; see the notes after them.", "structure": {"cell": {"a": 7.329, "c": 5.105}, "sites": [["Sr", "2a", 0, 0, 0], ["B", "4d", 0, 0.5, 0.25], ["S", "8h", 0.158, 0.3805, 0]], "relaxed_in": "r²SCAN", "starting_structure": "a calculated one from the Alexandria database"}, "values": {"filled_shells": {"B 2p": {"electrons_per_atom": 2.3, "centre_eV": null, "lower_mark_eV": null, "upper_mark_eV": -1.8}, "S 3p": {"electrons_per_atom": 4.6, "centre_eV": -2.59, "lower_mark_eV": -5.9, "upper_mark_eV": -0.4}}, "shares_within_0.3_eV_of_the_valence_band_top_percent": {"S 3p": 94, "Sr 4d": 3, "B 2p": 1, "the rest": 2}, "shares_within_0.3_eV_of_the_conduction_band_bottom_percent": {"Sr 4d": 24, "S 3p": 20, "B 2p": 10, "the rest": 46}, "shares_of_the_highest_filled_state_percent": {"S 3p": 97, "Sr 4d": 1, "B 2p": 1, "the rest": 2}, "shares_of_the_lowest_empty_state_percent": {"Sr 4d": 42, "B 2p": 16, "S 3p": 5, "the rest": 38}}, "ground_state": {"method": "r²SCAN", "program": "our DFT code", "energy_above_hull_meV_per_atom": 62, "magnetic_order": "none"}, "notes_on_the_results": {"notes": ["Part of B 2p lies far down, among the s bands, which pull its lower mark down to −13.2 eV, and can pull its centre too, which comes out at −6.49 eV, so neither is given as a value.", "The rest of the states lies in shells that aren't named, such as most elements' outer s, or in no orbital, as between the atoms. At the conduction-band bottom it is so large that the named shells are a poor description. Most metals' empty p shells aren't projected on, so their neighbours' counts and shares take in part of that weight.", "The remaining notes are on the crystal's structure and ground state.", "The crystal lies 62 meV per atom above another structure of this formula, a measured one (COD 4027828) in space group P2_1/c."]}, "run_times": {"this_property": ["Our DFT code, r²SCAN single point with density of states, 2 runs (7 atoms, 6×6×6 k-mesh, 13×13×13 k-mesh for the density of states): 6 to 13 s each on 16 vCPUs.", "Of these, the runs added for the analysis of the shells (methods run: r²SCAN) used 96 vCPU-seconds.", "Of these, the runs added for the analysis of the band edges (methods run: r²SCAN) used 3.5 vCPU-minutes.", "A calculation may also rest on runs that weren't added for it."]}}